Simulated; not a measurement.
{"formula": "Y3CuZn2", "space_group": "Cmmm", "property": "electric field gradients and quadrupole couplings", "method": {"name": "r²SCAN", "program": "dft", "known_error": "In our tests on 74 crystals, 83 quadrupole couplings of various elements lay typically 10% from the measured ones, and within 25% four times in five, though small ones can be far off."}, "notes": ["The gradients are for atoms at rest. Vzz is the tensor's principal value of largest size. A coupling is the size of eQVzz/h, for the isotope's tabulated quadrupole moment Q (Stone, IAEA, INDC(NDS)-0833, 2021). A site's number counts its element's sites in the structure's order."], "caution": "Some of these results are doubtful; see the notes after them.", "values": {"sites": {"Y1": {"Vzz_1e21_V_per_m2": 0.44, "asymmetry": 0.73}, "Y2": {"Vzz_1e21_V_per_m2": -0.54, "asymmetry": 0.43}, "Cu": {"Vzz_1e21_V_per_m2": -0.65, "asymmetry": 0.01, "Vzz_axis": "along a", "isotope": "63Cu", "quadrupole_coupling_size_MHz": 3.48, "highest_NQR_line_MHz": 1.74}, "Zn": {"Vzz_1e21_V_per_m2": 0.12, "asymmetry": 0.95, "isotope": "67Zn", "quadrupole_coupling_size_MHz": 0.364, "highest_NQR_line_MHz": 0.097}}}, "structure": {"cell": {"a": 5.006, "b": 14.984, "c": 3.52}, "sites": [["Y", "2a", 0, 0, 0], ["Y", "4i", 0, 0.3379, 0], ["Cu", "2c", 0.5, 0, 0.5], ["Zn", "4j", 0, 0.1712, 0.5]], "relaxed_in": "r²SCAN", "starting_structure": "a calculated one from the Alexandria database"}, "ground_state": {"method": "r²SCAN", "program": "dft", "energy_above_hull_meV_per_atom": 11, "magnetic_order": "none"}, "notes_on_the_results": {"notes": ["By Löwdin's projections, Cu's d orbitals hold 9.70 electrons, and dxy + dx²−y² − (dxz + dyz)/2 − dz² is 0.00, with z along the axis of Vzz. These counts move charge from anions to cations, so they compare only between sites with like neighbours, and to about 0.03 electron. A positive imbalance makes Vzz more positive, but uneven p orbitals, which aren't counted, often outweigh it.", "At Y1, Y2 and Zn, a coarser mesh of k-points may change the gradient by up to a quarter, or by 0.04 × 10²¹ V/m² where it is small.", "Where the asymmetry is near 1, Vzz's sign and axis say little."]}, "run_times": {"this_property": ["r²SCAN single point with electric field gradients (6 atoms, 3,072 k-points): 17 s on 16 vCPUs (AMD EPYC).", "r²SCAN single point with electric field gradients (6 atoms, 1,404 k-points): 42 s on 4 vCPUs (AMD EPYC).", "r²SCAN single point (6 atoms, 640 k-points): 34 s on 4 vCPUs (AMD EPYC).", "Together these used 9.6 vCPU-minutes."]}}